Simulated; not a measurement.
{"formula": "La8Ge3Te4S", "space_group": "R-3m", "property": "relaxed structure and formation energy", "method": {"name": "r²SCAN+rVV10", "program": "dft"}, "notes": ["A learned potential took the relaxation's first steps, and DFT finished it. No distortion of lower symmetry was looked for, except any that an order of spins or orbitals brings, so the crystal may be unstable against one.", "The values with spin–orbit coupling rest on a further run, with no atom moved. All the others leave it out.", "The hull is built from a list of measured and predicted phases of these elements, in the same method. Most of those were relaxed by a learned potential and then loosely by DFT, which in a few left the potential's cell as it was.", "The states at the Fermi level are averaged over about 0.1 eV.", "A label such as La1 counts that element's sites, in the structure's order.", "The formation energy is relative to double hcp La, diamond Ge, trigonal Te and orthorhombic S₈.", "Our list of phases has no other structure of this formula, so none was compared."], "values": {"formation_energy_eV_per_atom": -1.683, "energy_above_hull_meV_per_atom": 2, "cohesive_energy_eV_per_atom": 5.38, "band_gap_eV": 0.0, "states_at_fermi_level_per_eV_per_atom": 0.32, "unenhanced_sommerfeld_coefficient_mJ_per_K2_per_mol_of_atoms": 0.76, "density_g_per_cm3": 6.13, "volume_Å3_per_atom": 31.71, "magnetic_order": "none", "formation_energy_with_spin_orbit_eV_per_atom": -1.681, "band_gap_with_spin_orbit_eV": 0.0, "states_at_fermi_level_with_spin_orbit_per_eV_per_atom": 0.32, "dimensions_of_bonding": 3, "is_polar": false, "nearest_neighbours_Å": {"La–Ge": 3.05, "La–S": 3.07, "La–Te": 3.27}, "neighbours": {"La1": "3 Ge at 3.07 Å and 3 Te at 3.27 Å", "La2": "2 Ge at 3.05 Å, 1 S at 3.07 Å and 3 Te (1 at 3.27 and 2 at 3.29 Å)", "Ge": "6 La (4 at 3.05 and 2 at 3.07 Å) [octahedron, angles 87 to 93°]", "Te1": "6 La at 3.27 Å [TeLa₆ octahedron, angles 85 to 95°]", "Te2": "6 La (2 at 3.27 and 4 at 3.29 Å) [TeLa₆ octahedron, angles 85 to 95°]", "S": "6 La at 3.07 Å [SLa₆ octahedron, angles 86 to 94°]"}, "lowest_mixture_of_other_formulas": [{"formula": "La3GeTe2", "space_group": "Fddd", "share_of_atoms": 0.562, "formation_energy_eV_per_atom": -1.658, "structure_is_from": "Alexandria"}, {"formula": "La2GeTe", "space_group": "R-3m", "share_of_atoms": 0.25, "formation_energy_eV_per_atom": -1.494, "structure_is_from": "Alexandria"}, {"formula": "La3GeS2", "space_group": "Immm", "share_of_atoms": 0.188, "formation_energy_eV_per_atom": -2.019, "structure_is_by_analogy": true}], "energy_above_that_mixture_meV_per_atom": 2}, "structure": {"cell": {"a": 8.877, "c": 22.302}, "sites": [["La", "6c", 0, 0, 0.2421], ["La", "18h", 0.1656, 0.8344, 0.0923], ["Ge", "9d", 0.5, 0, 0.5], ["Te", "3a", 0, 0, 0], ["Te", "9e", 0.5, 0, 0], ["S", "3b", 0, 0, 0.5]], "relaxed_in": "r²SCAN+rVV10", "before_relaxation": {"source": "a calculated one from the Alexandria database", "space_group": "R-3m", "cell": {"a": 8.903, "c": 22.318}, "sites": [["La", "6c", 0, 0, 0.2424], ["La", "18h", 0.166, 0.834, 0.092], ["Ge", "9d", 0.5, 0, 0.5], ["Te", "3a", 0, 0, 0], ["Te", "9e", 0.5, 0, 0], ["S", "3b", 0, 0, 0.5]]}}, "notes_on_the_results": {"notes": ["Through its 3 Te, La1 shares edges with 3 La, and corners with 9 La (La–Te–La 85 to 180°). Through its 3 Te and 1 S, La2 shares edges with 5 La, and corners with 10 La (La–S/Te–La 85 to 180°). That count leaves out Ge.", "The relaxed crystal is itself among the listed phases, one from Alexandria.", "No lower state came from starting with parallel spins."], "on_the_method": {"known_error": "On compounds with a large volume per atom in our tests, it missed measured formation enthalpies by 0.06 eV per atom and volumes by 1.7% on average. Its competing phases and elements may have used any of our builds. Put on one zero, their energies agreed within 0.13 meV per atom in nine of ten, but about one magnetic run in fifty ended in another state."}}, "run_times": {"relaxation_and_ground_state": ["The learned potential PET-MAD, first guess at the structure, which DFT may not use (16 atoms): 15 s on 4 vCPUs (AMD EPYC).", "r²SCAN+rVV10 single point, 2 runs (16 atoms): 16 s (4×4×4 k-mesh, light settings) and 26 s (25 k-points, spin-polarised) on 4 vCPUs (AMD EPYC).", "r²SCAN+rVV10 single point, 3 runs (16 atoms): from 12 s (4×4×4 k-mesh, spin-polarised, light settings) to 27 s (432 k-points) on 16 vCPUs (AMD EPYC), summing to 52 s.", "r²SCAN+rVV10 relaxation (16 atoms, 108 k-points, 4 steps): 14 s on 16 vCPUs (AMD EPYC).", "r²SCAN+rVV10 single point with band energies (16 atoms, 98 k-points, bands at 60 k-points): 29 s on 16 vCPUs (AMD EPYC).", "r²SCAN+rVV10 single point with density of states (16 atoms, 50 k-points, 400-point k-mesh for the density of states): 18 s on 16 vCPUs (AMD EPYC).", "r²SCAN+rVV10+SOC single point with density of states (16 atoms, 50 k-points, 400-point k-mesh for the density of states): 54 s on 16 vCPUs (AMD EPYC).", "Together these used 48 vCPU-minutes."]}}